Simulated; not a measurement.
{"formula": "K3Cr2P3S12", "space_group": "P2_1/c", "property": "magnetic ground state among collinear orders", "method": {"name": "r²SCAN+rVV10", "program": "dft", "known_error": "On insulators without a U in our tests, it told rightly whether a magnet has a net moment or is an antiferromagnet in 124 of 135, missed measured ordered moments by 0.4 μB on average, and gave an order to 9 of 22 that really have none. Its competing phases and elements may have used any of our builds. Put on one zero, their energies agreed within 0.13 meV per atom in nine of ten, but about one magnetic run in fifty ended in another state."}, "notes": ["The moments are spins alone, and a site's is that within a sphere whose radius is about 0.4 of its atom's shortest bond.", "A label such as Cr1 counts that element's sites, in the structure's order.", "Without a U, the gap in r²SCAN+rVV10 of a compound with moments on an open d shell can be several times too narrow."], "caution": "Some of these results are doubtful; see the notes after them.", "structure": {"cell": {"a": 9.711, "b": 11.987, "c": 19.288, "beta": 113.69}, "sites": [["K", "4e", 0.1938, 0.1324, 0.1998], ["K", "4e", 0.2786, 0.0723, 0.5455], ["K", "4e", 0.2996, 0.0742, 0.8813], ["Cr", "4e", 0.2394, 0.7249, 0.7911], ["Cr", "4e", 0.2261, 0.7169, 0.6028], ["P", "4e", 0.0268, 0.1801, 0.3522], ["P", "4e", 0.2471, 0.7444, 0.4491], ["P", "4e", 0.4867, 0.6216, 0.7468], ["S", "4e", 0.0621, 0.6553, 0.6667], ["S", "4e", 0.0571, 0.6262, 0.0719], ["S", "4e", 0.0845, 0.6117, 0.2527], ["S", "4e", 0.1156, 0.6492, 0.8669], ["S", "4e", 0.1202, 0.6299, 0.477], ["S", "4e", 0.2476, 0.1714, 0.3877], ["S", "4e", 0.2915, 0.1142, 0.7114], ["S", "4e", 0.3918, 0.6797, 0.4061], ["S", "4e", 0.3827, 0.553, 0.6405], ["S", "4e", 0.3741, 0.684, 0.0507], ["S", "4e", 0.3973, 0.7147, 0.2272], ["S", "4e", 0.3935, 0.5593, 0.8171]], "relaxed_in": "r²SCAN+rVV10", "starting_structure": "a measured one from the Crystallography Open Database"}, "values": {"magnetic_order": "antiferromagnetic", "kind_of_order_is_decided_in_this_method": true, "net_moment_μB_per_formula_unit": 0.0, "site_moments_μB": {"Cr1": [2.72, -2.72], "Cr2": [2.72, -2.72], "S1": [0.04, -0.04], "S11": [0.04, -0.04]}, "list_of_orders": [{"order": "spins opposed in none of the Cr1–Cr2 pairs at 3.58 Å, all at 6.10 Å, none of the Cr2–Cr2 pairs at 6.93 Å and none of the Cr1–Cr2 pairs at 7.57 Å", "energy_meV_per_magnetic_atom": -3.1}, {"order": "the ground state's order (spins opposed in none of the Cr1–Cr2 pairs at 3.58 Å, all at 6.10 Å, all of the Cr2–Cr2 pairs at 6.93 Å and none of the Cr1–Cr2 pairs at 7.57 Å)", "energy_meV_per_magnetic_atom": -3.0}, {"order": "spins opposed in none of the Cr1–Cr2 pairs at 3.58 Å, all at 6.10 Å, none of the Cr2–Cr2 pairs at 6.93 Å and all of the Cr1–Cr2 pairs at 7.57 Å", "energy_meV_per_magnetic_atom": -3.0}, {"order": "parallel spins", "energy_meV_per_magnetic_atom": 0}, {"order": "spins opposed in all of the Cr1–Cr2 pairs at 3.58 Å, all at 6.10 Å, none of the Cr2–Cr2 pairs at 6.93 Å and none of the Cr1–Cr2 pairs at 7.57 Å", "energy_meV_per_magnetic_atom": 5.3}]}, "ground_state": {"method": "r²SCAN+rVV10", "program": "dft", "energy_above_hull_meV_per_atom": 0}, "notes_on_the_results": {"notes": ["By their coarse meshes of k-points, the list's energies can be several meV off.", "Spins are parallel out to 3.58 Å, and opposed in all of the Cr1–Cr2 pairs at 6.10 Å and in all of the Cr2–Cr2 pairs at 6.93 Å.", "This is the lowest state found from 45 collinear starts. The list's distances and energies, per Cr, are from rougher runs with fewer k-points, on the structure relaxed from parallel spins. With the full k-points, and relaxed only where that promised a gain, this state lies 3.0 meV per Cr below parallel spins. Relaxing this order promised next to no gain, so its structure is the one to which the parallel start relaxed. The list leaves out further states, from −3.0 up."]}}